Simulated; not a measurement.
{"formula": "IrCuGa4", "space_group": "I4_1/amd", "property": "orbital make-up of the electronic states", "method": {"name": "r²SCAN, with Löwdin's projections of the states", "program": "our DFT code", "known_error": "In our tests on 61 crystals, our DFT code and VASP agreed within 0.05 eV on a centre and 1 point on a share nine times in ten, but another choice of orbitals often changes a share by 10 to 60% of itself, and typically moves a centre by 0.1 eV, or by 0.3 for an early metal's d and 0.7 for a metal's p."}, "notes": ["Our DFT code projects the states on free atoms' orbitals, made orthogonal by Löwdin's method, and our own script averages over energy, so counts and shares are approximate.", "A shell's centre is the mean energy of the middle 80% of its filled states, over all its element's atoms, and its marks are the means around their 10% and 90% points. Its count includes its share of the bonds, so a formally empty shell has one too.", "Energies are from the Fermi level, and states are counted down to −12 eV, or −17 for Ga 4s and Ga 4p. A shell may have gaps between its marks, so its centre is a mean and needn't be a level. Weight in a distant band can pull a mark far out, and the centre too.", "Densities of states are of both spins, and are converged to about 5%, except beside narrow peaks and in dips. Those at the Fermi level are averaged over about 0.1 eV, so beside a steep edge they take in its tail.", "The rest of the states lies in shells that aren't named, such as most elements' outer s, or in no orbital, as between the atoms. Most metals' empty p shells aren't projected on, so their neighbours' counts and shares take in part of that weight.", "These states are calculated without spin–orbit coupling, which would split Ir 5d."], "structure": {"origin_choice": 2, "cell": {"a": 5.778, "c": 11.828}, "sites": [["Ir", "4a", 0, 0.75, 0.125], ["Cu", "4b", 0, 0.25, 0.375], ["Ga", "16f", 0.2537, 0, 0]], "relaxed_in": "r²SCAN", "starting_structure": "a calculated one from the Alexandria database"}, "values": {"filled_shells": {"Ir 5d": {"electrons_per_atom": 8.1, "centre_eV": -2.96, "lower_mark_eV": -5.4, "upper_mark_eV": -1.2}, "Cu 3d": {"electrons_per_atom": 9.7, "centre_eV": -3.84, "lower_mark_eV": -4.8, "upper_mark_eV": -2.9}, "Ga 4s": {"electrons_per_atom": 1.1, "centre_eV": -6.67, "lower_mark_eV": -9.8, "upper_mark_eV": -2.0}, "Ga 4p": {"electrons_per_atom": 2.0, "centre_eV": -3.89, "lower_mark_eV": -8.4, "upper_mark_eV": -0.7}}, "states_at_the_fermi_level_per_eV_per_atom": 0.37, "mean_states_per_eV_per_atom_in_ranges_from_the_fermi_level": {"−1.5 to 0 eV": 0.41, "−0.3 to 0 eV": 0.36, "0 to 0.3 eV": 0.38, "0 to 1.5 eV": 0.31}, "shares_at_the_fermi_level_percent": {"Ga 4p": 55, "Ir 5d": 23, "Ga 4s": 10, "Cu 3d": 3, "the rest": 7}, "states_at_the_fermi_level_per_eV_per_atom_of_its_element": {"Ir 5d": 0.52, "Cu 3d": 0.076, "Ga 4s": 0.058, "Ga 4p": 0.31}}, "ground_state": {"method": "r²SCAN", "program": "our DFT code", "energy_above_hull_meV_per_atom": 39, "magnetic_order": "none"}, "notes_on_the_results": {"notes": ["Within 1.5 eV of the Fermi level the density of states, per eV and atom and averaged over about 0.1 eV, is highest (0.50) at −1.10 eV. Within 1.5 eV of the Fermi level it is lowest (0.18) at the upper end of that range."]}, "run_times": {"this_property": ["Our DFT code, r²SCAN single point with density of states (12 atoms, 7×7×7 k-mesh, 13×13×13 k-mesh for the density of states): 26 s on 16 vCPUs (AMD EPYC)."]}}